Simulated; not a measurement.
{"formula": "BaSO4", "space_group": "Pnma", "property": "refractive index and optical absorption", "method": {"name": "r²SCAN by independent particles, moved to HSE06's gap, without excitons, local fields, phonons or spin–orbit coupling", "program": "dft", "known_error": "In our tests on 54 crystals with direct gaps over 1.2 eV, it missed the refractive index measured below the gap by 3% on average, while Abbe numbers were about a quarter too high, and absorption near the edge was often only half the measured."}, "notes": ["The onsets share the error of HSE06's gap. In our tests on 19 crystals other than halides to which it gave over 6 eV, HSE06 missed the measured gap, mostly an edge of absorption, by 0.65 eV on average, and was usually too narrow.", "The remaining notes are on the crystal's structure and ground state.", "The gap in r²SCAN is typically 20 to 30% too narrow, by our tests."], "caution": "The crystal's structure or ground state is in some doubt; see the notes after the results.", "values": {"refractive_index_at_long_wavelengths": 1.67, "electronic_permittivity": 2.78, "refractive_index_at_589_nm": 1.68, "refractive_index_at_589_nm_by_polarisation": {"along a": 1.69, "along b": 1.67, "along c": 1.67}, "birefringence_at_long_wavelengths": 0.019, "birefringence_at_589_nm": 0.02, "abbe_number": 79, "onset_of_direct_absorption_at_1_per_μm_eV": 8.5, "onset_above_band_gap_eV": 0.38, "onset_of_direct_absorption_at_10_per_μm_eV": 8.76, "direct_absorption_at_589_nm_per_μm": 0, "efficiency_of_an_ideal_solar_cell_0.5_μm_thick_by_direct_absorption_percent": 0.0}, "measured": ["The measured refractive index is 1.648, for visible light polarised along a (assessed by Fleischer et al., U.S. Geological Survey Bulletin 1627, 1984). In this crystal's measurements the axes have been renamed where needed, so that a, b and c should be those of about 8.88, 5.45 and 7.16 Å. The papers and the calculated cell may name them otherwise.", "The measured refractive index is 1.637, for visible light polarised along b (assessed by Fleischer et al., U.S. Geological Survey Bulletin 1627, 1984). In this crystal's measurements the axes have been renamed where needed, so that a, b and c should be those of about 8.88, 5.45 and 7.16 Å. The papers and the calculated cell may name them otherwise.", "The measured refractive index is 1.636, for visible light polarised along c (assessed by Fleischer et al., U.S. Geological Survey Bulletin 1627, 1984). In this crystal's measurements the axes have been renamed where needed, so that a, b and c should be those of about 8.88, 5.45 and 7.16 Å. The papers and the calculated cell may name them otherwise.", "An index that is measured with visible or near-infrared light lies above its long-wavelength limit, and the more so the nearer the light is to the gap.", "Measured: refractive index 1.64 (barite, at 589.3 nm).", "Measured: refractive index 1.636 (barite, at 589 nm, single value).", "Measured: refractive index 1.636 (barite).", "Measured: refractive index 1.637 (barite, single crystal, at 589 nm).", "Measured: refractive index 1.637 (barite, at 589 nm, mean index).", "Measured: refractive index 1.648 (baryte, at 589.3 nm).", "Measured: refractive index 1.64 (rhombic, anisotropic).", "Measured: size of the birefringence 0.012 (barytes, at 589 nm, gamma minus alpha).", "Measured: size of the birefringence 0.012 (barite, at 589 nm, approximate value)."], "structure": {"cell": {"a": 8.905, "b": 5.454, "c": 7.177}, "sites": [["Ba", "4c", 0.1845, 0.25, 0.1577], ["S", "4c", 0.0635, 0.25, 0.6906], ["O", "4c", 0.1851, 0.25, 0.5502], ["O", "4c", 0.4135, 0.25, 0.8942], ["O", "8d", 0.0807, 0.0291, 0.8115]], "relaxed_in": "r²SCAN", "starting_structure": "a calculated one from the Materials Project"}, "ground_state": {"method": "r²SCAN", "program": "dft", "energy_above_hull_meV_per_atom": 0, "magnetic_order": "none"}, "notes_on_the_results": {"notes": ["Every transition is moved up by 1.10 eV, which makes the least direct gap 8.17 eV, as in HSE06. The band gap in HSE06 is 8.12 eV, and without phonons nothing is absorbed between the two.", "The transition across r²SCAN's least direct gap, at Γ, is weak: its Kane energy 2|p|²/m is 0.21 eV, as a mean over polarisations (0.00 along a, 0.62 along b and 0.00 along c). The first transition at that point whose mean Kane energy is 1 eV or more lies 0.61 eV higher.", "Direct absorption that is under 1 per μm, but can still matter in a thick piece, begins at the least direct gap of 8.17 eV.", "Some polarisation reaches 1 per μm at 8.43 eV, and at 8.66 eV all of them do, a spread of 0.23 eV. By axis, it is first reached at 8.53 eV along a, 8.43 eV along b and 8.66 eV along c.", "Up to 15 eV, the mean ε₂, smoothed, has peaks of 4.8 at 11.8 eV and 3.0 at 14.5 eV.", "The remaining notes are on the crystal's structure and ground state.", "The crystal's relaxation began in space group P2_12_12_1 with 24 atoms in the primitive cell, and ended within 0.03 Å of the higher symmetry of space group Pnma.", "Learned potentials relaxed some other structures of this formula and put them higher, and DFT didn't calculate them, so one may still be lower."]}, "run_times": {"this_property": ["HSE06 single point with band energies (24 atoms, 16 k-points, bands at 2 k-points): 46 s on 16 vCPUs (AMD EPYC).", "r²SCAN single point with independent-particle optics, 2 runs (24 atoms, 48 k-points): 44 s (1 k-point for the optics, 75 empty bands) and 21 min (105 empty bands) on 4 vCPUs (AMD EPYC).", "Together these used 98 vCPU-minutes."]}}